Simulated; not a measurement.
{"formula": "Ca2Au9Zn3", "space_group": "C222", "property": "plasma frequency and Fermi velocity", "method": {"name": "r²SCAN", "program": "The DFT code and BoltzTraP2 26.3.1", "known_error": "In our tests on 28 metals, its plasma frequencies missed the measured ones by 13% in the median and were mostly too high, most of all in the magnets Fe and FeSn, at 1.7 and 2.6 times the measured."}, "notes": ["BoltzTraP2 interpolated the bands from 2547 irreducible k-points. The sums over the Fermi surface are at 300 K, without spin–orbit coupling. The plasma frequency is Drude's, unscreened. All electrons are taken to have one mean free path λ, which isn't calculated. Correlations that make electrons heavier are left out."], "structure": {"cell": {"a": 5.301, "b": 9.914, "c": 9.905}, "sites": [["Ca", "4k", 0.25, 0.25, 0.2434], ["Au", "2a", 0, 0, 0], ["Au", "4k", 0.25, 0.25, 0.5425], ["Au", "4k", 0.25, 0.25, 0.9412], ["Au", "8l", 0.2475, 0.4498, 0.7405], ["Zn", "2b", 0, 0.5, 0], ["Zn", "2c", 0.5, 0, 0.5], ["Zn", "2d", 0, 0, 0.5]], "relaxed_in": "r²SCAN", "starting_structure": "a calculated one from the Materials Project"}, "values": {"plasma_frequency_eV": 5.17, "rms_fermi_velocity_1e5_m_per_s": 8.76, "resistivity_times_mean_free_path_1e-16_ohm_m2": 17.1, "lowest_plasma_frequency_eV": 5.06, "highest_plasma_frequency_eV": 5.31, "resistivity_times_mean_free_path_along_best_axis_1e-16_ohm_m2": 16.1, "resistivity_times_mean_free_path_along_worst_axis_1e-16_ohm_m2": 17.8}, "ground_state": {"method": "r²SCAN", "program": "dft", "energy_above_hull_meV_per_atom": 7, "magnetic_order": "none"}, "notes_on_the_results": {"notes": ["The plasma frequency is 5.31 eV along a, 5.14 along c and 5.06 along b, with a root mean square of 5.17. On their own k-mesh, these sums have 0.25 states per eV and atom at the Fermi level.", "The resistivity times λ is 16.1 × 10⁻¹⁶ Ω m² along a, 17.6 along b and 17.8 along c, with a harmonic mean of 17.1.", "The remaining notes are on the crystal's structure and ground state.", "The crystal lies 7 meV per atom above another structure of this formula, one from Alexandria in space group C2/c."]}, "run_times": {"this_property": ["r²SCAN single point with band energies, 13 runs (14 atoms, 180 k-points): from 23 s (bands at 65 k-points) to 95 s (bands at 636 k-points) on 16 vCPUs (AMD EPYC), summing to 15 min.", "BoltzTraP2, band interpolation and Boltzmann transport, 5 runs (14 atoms, 7 bands): from 7 s (65 irreducible k-points) to 55 s (2,547 irreducible k-points) on 4 vCPUs (AMD EPYC), summing to 99 s.", "Together these used 4.1 vCPU-hours."]}}